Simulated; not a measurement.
{"formula": "BaTiO3", "space_group": "Pm-3m", "property": "dielectric response", "method": {"name": "r²SCAN perturbation theory, at 0 K", "program": "dft"}, "notes": ["The indices and the reflectance, at normal incidence, hold well below the gap and above the vibrations, and the polarisability is by Clausius and Mossotti's relation.", "Tensors have x along a and y in the plane of a and b, and a Born tensor is that of the atom at its site's listed position, with a row for each direction of the field.", "The listed frequencies are harmonic, at Γ and transverse, with each degenerate set given once, and a negative one is imaginary. Stability away from Γ wasn't calculated.", "The remaining notes are on the crystal's structure and ground state.", "A measured crystal that otherwise matches it is reported with a distortion to a lower symmetry, which the calculated one lacks.", "The crystal lies 9 meV per atom above another structure of this formula, a measured one (COD 9016624) in space group R3m.", "A real form can lie above another if it is made at high pressure or temperature. DFT can also misrank two forms, as r²SCAN puts rutile above anatase, and hcp Co above bcc.", "The gap in r²SCAN is typically 20 to 30% too narrow, by our tests."], "structure": {"cell": {"a": 3.994}, "sites": [["Ba", "1a", 0, 0, 0], ["Ti", "1b", 0.5, 0.5, 0.5], ["O", "3c", 0, 0.5, 0.5]], "relaxed_in": "r²SCAN", "starting_structure": "a calculated one from the Materials Project"}, "values": {"static_permittivity": null, "electronic_permittivity": 6.04, "ionic_permittivity": null, "refractive_index": 2.46, "principal_refractive_indices": [2.458, 2.458, 2.458], "birefringence": 0.0, "reflectance_below_the_gap": 0.178, "electronic_polarisability_Å3_per_formula_unit": 9.54, "static_permittivity_tensor": null, "electronic_permittivity_tensor": [[6.04, 0, 0], [0, 6.04, 0], [0, 0, 6.04]], "born_charges_e": [{"site": "Ba", "mean": 2.74}, {"site": "Ti", "mean": 7.21}, {"site": "O", "mean": -3.32, "tensor": [[-5.71, 0, 0], [0, -2.12, 0], [0, 0, -2.12]]}], "infrared_active_frequencies_cm-1": [-226, 180, 473], "permittivity_that_each_adds": null, "other_optical_frequencies_cm-1": [299], "highest_polar_longitudinal_frequency_cm-1": 661}, "measured": ["The measured highest Raman-active phonon that isn't an LO mode is 515 cm⁻¹, by Raman scattering, on a single crystal, for the crystal whose published structure has space group P4mm (Zhang et al., arXiv:2511.14974, 2025).", "A measured frequency includes anharmonicity, which a harmonic one leaves out, and a mode that the measurement doesn't see can lie higher.", "Measured on BaTiO3 (P4mm): electronic permittivity 5.76 (square of refractive index).", "Measured on BaTiO3 (tetragonal perovskite, P4mm): electronic permittivity 5.3 (single crystal, ellipsometry).", "Measured on BaTiO3 (P4mm): electronic permittivity 5.76 (approximate, square of visible refractive index 2.4).", "Measured on BaTiO3 (P4mm): highest zone-centre phonon 519 cm⁻¹ (polycrystal, Raman).", "Measured on BaTiO3 (tetragonal perovskite, P4mm): highest zone-centre phonon 520 cm⁻¹ (powder, 300 K, Raman spectroscopy).", "Measured on BaTiO3 (P4mm): highest zone-centre phonon 515 cm⁻¹ (single crystal, Raman).", "Measured: refractive index 2.4 (cubic perovskite, single crystal).", "Measured: refractive index 2.4 (cubic perovskite, single crystal, paraelectric phase).", "Measured on BaTiO3 (P4mm): size of the birefringence 0.07 (single crystal).", "Measured on BaTiO3 (P4mm): size of the birefringence 0.064 (single crystal, at 600 nm).", "Measured on BaTiO3 (P4mm): size of the birefringence 0.097 (single crystal, at 450 nm)."], "ground_state": {"method": "r²SCAN", "program": "dft", "energy_above_hull_meV_per_atom": 9, "magnetic_order": "none"}, "notes_on_the_results": {"notes": ["The static permittivity is too unsure to count as a result. A vibration at Γ is imaginary, at 226i cm⁻¹, so in r²SCAN the crystal would distort, unless zero-point motion or heat holds it. The ions' response holds only at a minimum. Moving the atoms along the vibration at 226i cm⁻¹ would lower the space group to P4mm, R3m or Amm2, or further, depending on how its components are combined. From the electrons and the real vibrations alone, the static permittivity would be 8.98.", "The lowest optical vibration's kinetic energy is 55% O and 45% Ti, and the highest one's 95% O.", "The structure's symmetry forbids piezoelectricity."], "on_the_method": {"known_error": "In our tests against measurements, in r²SCAN, electronic permittivities over 5, in transition metals' compounds, were typically 16% too high (12 crystals)."}}, "run_times": {"this_property": ["r²SCAN DFPT Γ-point phonons, permittivity and Born charges with their ground state (5 atoms, 256 k-points, 256-point k-mesh for the field's response in a reduced basis): 63 s on 4 vCPUs (Intel Xeon)."]}}